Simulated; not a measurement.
{"film": "amorphous In–Ga–Zn oxide (In:Ga:Zn = 2:1:2)", "defect": "an oxygen vacancy", "method": "Plane-wave PAW DFT in VASP 6.6.1, with the potentials In_d, Ga_d_GW, Zn, O and H, at 450 eV, in a periodic amorphous cell of about 72 metal atoms, made self-consistent at the one k-point (¼, ¼, ¼). Each run begins with a rough one in PBEsol, which in a charged cell gives a BRMIX warning, as it starts from neutral atoms. Every run is a single point at a structure that r²SCAN relaxed in our DFT code, in a cell that a learned potential had quenched. A defect's structure is a minimum from a search about one site. It needn't be the lowest there, nor its charge the stable one. The cell has one defect for about 100 O, and a uniform background cancels any charge. Its O are matched to the perfect film's by the least movement, which also names any vacant site, and a distance from the defect is from the nearest of that site and its H. The O K edge is the absorption of X-rays by one O's 1s electron, in the dipole approximation, as the mean of three polarisations. The cell is made self-consistent, without spin, with a whole 1s electron or half of one taken from that O and from the cell, in the meta-GGA r²SCAN or LAK. With that density held, the empty levels are found at four special k-points. A line's energy is its level, plus the cost in total energy of the whole hole in the same functional, plus one constant for each method, which puts crystalline ZnO's highest peak at 537.6 eV, the median of seven published spectra, which span 1.1 eV. Lines are Gaussians, 1 eV wide at half height, and there are no vibrations or excitations of a second electron. Everything is for 528 to 548 eV. The edge is where the cross-section first reaches 0.25 Mb, the mean energy is weighted by it, and a peak is a maximum that stands out by 3% of the highest. An initial-state shift is the depth of r²SCAN's 1s level with no hole, less the mean in the perfect cell. For that, the levels of the half of the atoms that lie furthest from the defect are aligned with the perfect cell's. The O is the hydroxyl's, or at a vacancy the one within 4 Å whose level the vacancy changes most, up or down. It's compared with the O at the same site of the perfect film. A film's spectrum would be the mean over all its O. In, Ga and Zn count as bonded to O within 2.65, 2.35 and 2.5 Å, and to H within 2.45, 2.2 and 2.25, and H to O within 1.3.", "film's_making": "The film is modelled by 7 cubic, periodic and stoichiometric cells of 161 atoms, with no surface and no hydrogen of their own. A learned potential cooled each from a melt, at 10 K/ps from 1,900 to 700 K, at no pressure. 1 more of this film's cells was dropped for beginning to crystallise. r²SCAN relaxed the cells to zero pressure, though a cube keeps a shear stress of about 1 GPa, and aged them: it put a vacancy (neutral, and +2) or a proton at each O, or a hydride beside each metal atom, relaxed, undid that and relaxed again, and kept any form that was over 0.04 eV lower with no O–O or metal–metal bond. A wider search can still find lower ones. A sputtered or ALD film isn't made so, and its structure may differ.", "known_errors": "At three sites in r²SCAN with a whole hole, a 3×3×3 mesh in place of the four k-points changed the cross-section by 1% on average, and moved the edge and peaks by at most 0.1 eV, though a faint peak can come or go. No larger cell was tried, and no second code has repeated a spectrum.", "lab_check": "Six measured peaks of crystalline β-Ga₂O₃, In₂O₃ and Mg(OH)₂ were compared with our nearest ones. On the scale that we had fixed beforehand, from the highest peaks of ZnO and MgO, r²SCAN's with a whole hole were 1.0 eV off on average, or 30% of the peaks' spacing, which misses our bar of 15%. That matched different peaks of MgO, so after seeing the spectra we set the scale here on ZnO alone. On it the miss is 0.5 eV (15%) with a whole hole in either functional, which is no fresh test. Half a hole does as well on the oxides, but gives no separate first peak in the hydroxide. The heights weren't checked, and we found no measured spectrum of a film like these or of a defect.", "series": "O K edges: oxygen vacancies in amorphous In–Ga–Zn oxide (In:Ga:Zn = 2:1:2)", "cell": {"name": "cell 7, site 71", "atoms_with_no_defect": "In28 Ga14 Zn28 O91", "side_Å": 12.69, "film's_density_g/cm³": 6.03}, "charge": "0", "metals_about_the_vacant_site_in_the_perfect_film": "In2Ga", "atoms_within_4_Å_of_the_defect_or_described_below,_by_their_numbers_in_this_cell,_xyz_in_Å": "the vacant site: 0.00 0.00 0.00; In 26: -0.11 1.45 0.11; In 6: 1.19 -0.90 1.28; Ga 37: -1.87 -1.02 0.14; O 86: -1.80 0.13 -1.31; O 96: -0.67 -2.14 1.09; O 152: 1.70 -2.35 -0.57; O 132: 1.32 2.41 -1.24; O 87: -2.54 -0.18 1.70; Ga 38: 1.17 -1.81 -2.36; O 109: -1.98 2.51 0.27; O 143: 0.43 -0.18 -3.25; O 103: 0.87 2.77 1.55; O 149: 0.46 -0.41 3.34; Zn 50: -1.39 -0.91 -2.97; O 76: 3.27 -0.57 1.15; Zn 49: 2.42 1.20 -2.36; O 134: -0.53 -2.56 -2.45; O 80: 2.80 -0.67 -2.17; In 25: -1.49 -1.40 3.11; O 110: -2.94 -2.33 -0.61; Zn 67: -2.56 2.00 2.06; In 19: -3.11 1.88 -1.37", "about_this_form": ["In r²SCAN this form's highest filled level lies 0.3 to 0.7 eV under the conduction edge. "], "O": "atom 86", "is": "the most changed O within 4 Å", "neighbours_(and_how_many_O_each_metal_has)": "Ga at 1.86 Å (4 O), Zn at 2.00 Å (4 O), In at 2.19 Å (5 O), In at 2.57 Å (4 O)", "from_the_defect_Å": 2.23, "in_the_perfect_film": "Ga at 1.93 Å (5 O), Zn at 2.00 Å (4 O), In at 2.10 Å (5 O)", "moved_from_there_Å": 0.66, "initial-state_shift_in_r²SCAN_eV": 0.21, "of_which_the_change_from_the_perfect_film_eV": 0.59, "absorption_in_the_perfect_film": {"cross-section_in_Mb_at_every_0.5_eV_from_528_eV": {"r²SCAN, whole hole": "0.00 0.00 0.00 0.00 0.01 0.03 0.09 0.20 0.34 0.54 0.74 0.87 0.91 0.89 0.84 0.75 0.67 0.67 0.65 0.69 0.78 0.72 0.57 0.51 0.56 0.57 0.53 0.46 0.42 0.42 0.42 0.38 0.35 0.35 0.37 0.38 0.39 0.40 0.42 0.44 0.43", "r²SCAN, half a hole": "0.00 0.00 0.00 0.01 0.03 0.08 0.16 0.26 0.40 0.56 0.72 0.80 0.83 0.90 0.94 0.85 0.79 0.77 0.79 0.91 0.94 0.81 0.68 0.68 0.73 0.73 0.67 0.58 0.55 0.54 0.50 0.41 0.41 0.44 0.44 0.43 0.44 0.46 0.49 0.49 0.48", "LAK, whole hole": "0.00 0.00 0.00 0.00 0.01 0.04 0.10 0.20 0.34 0.54 0.73 0.86 0.89 0.88 0.82 0.72 0.63 0.62 0.62 0.67 0.75 0.70 0.55 0.49 0.52 0.54 0.52 0.46 0.41 0.42 0.42 0.38 0.34 0.34 0.36 0.36 0.37 0.39 0.41 0.43 0.43"}, "peaks_in_eV_(and_Mb)": {"r²SCAN, whole hole": "534.1 (0.91), 538.1 (0.78), 540.4 (0.58)", "r²SCAN, half a hole": "534.9 (0.95), 537.8 (0.95), 540.3 (0.74)", "LAK, whole hole": "534.1 (0.89), 538.1 (0.75), 540.5 (0.54)"}, "edge_eV": {"r²SCAN, whole hole": 531.7, "r²SCAN, half a hole": 531.44, "LAK, whole hole": 531.69}, "mean_energy_eV": {"r²SCAN, whole hole": 538.68, "r²SCAN, half a hole": 538.82, "LAK, whole hole": 538.65}}, "absorption_with_the_defect": {"cross-section_in_Mb_at_every_0.5_eV_from_528_eV": {"r²SCAN, whole hole": "0.00 0.00 0.00 0.00 0.00 0.02 0.05 0.14 0.34 0.72 1.12 1.16 0.93 0.69 0.63 0.74 0.81 0.72 0.60 0.54 0.56 0.57 0.51 0.45 0.45 0.49 0.55 0.62 0.63 0.57 0.46 0.36 0.35 0.39 0.38 0.36 0.37 0.33 0.30 0.32 0.35", "r²SCAN, half a hole": "0.00 0.00 0.00 0.00 0.02 0.06 0.11 0.21 0.42 0.76 1.05 1.14 0.98 0.78 0.79 0.94 0.96 0.85 0.71 0.69 0.71 0.67 0.59 0.55 0.55 0.59 0.67 0.76 0.81 0.71 0.53 0.44 0.46 0.45 0.43 0.43 0.39 0.36 0.36 0.38 0.39", "LAK, whole hole": "0.00 0.00 0.00 0.00 0.00 0.02 0.06 0.15 0.36 0.76 1.14 1.12 0.87 0.65 0.62 0.73 0.76 0.67 0.57 0.52 0.54 0.54 0.49 0.44 0.43 0.48 0.53 0.59 0.61 0.56 0.46 0.36 0.35 0.39 0.37 0.35 0.36 0.32 0.30 0.32 0.35"}, "peaks_in_eV_(and_Mb)": {"r²SCAN, whole hole": "533.3 (1.19), 535.9 (0.81), 541.8 (0.63), 544.6 (0.39)", "r²SCAN, half a hole": "533.4 (1.14), 535.8 (0.97), 541.9 (0.81)", "LAK, whole hole": "533.2 (1.18), 535.8 (0.77), 541.9 (0.61), 544.6 (0.39)"}, "edge_eV": {"r²SCAN, whole hole": 531.82, "r²SCAN, half a hole": 531.63, "LAK, whole hole": 531.78}, "mean_energy_eV": {"r²SCAN, whole hole": 538.46, "r²SCAN, half a hole": 538.56, "LAK, whole hole": 538.45}}, "change_from_the_perfect_film_eV": {"edge": {"r²SCAN, whole hole": 0.12, "r²SCAN, half a hole": 0.19, "LAK, whole hole": 0.09}, "mean energy": {"r²SCAN, whole hole": -0.21, "r²SCAN, half a hole": -0.26, "LAK, whole hole": -0.21}}, "run_times": ["r²SCAN ground state, with core levels and field gradients, in VASP, 2 runs (160 to 161 atoms): 431 to 686 s each on 16 vCPUs (AMD EPYC).", "r²SCAN single point with a core hole, and its absorption at that density, in VASP, 2 runs (160 to 161 atoms): 1,462 to 2,067 s each on 16 vCPUs (AMD EPYC).", "r²SCAN single point with half a core hole, and its absorption at that density, in VASP, 2 runs (160 to 161 atoms): 1,474 to 2,595 s each on 16 vCPUs (Intel Xeon).", "LAK single point with a core hole, and its absorption at that density, in VASP, 2 runs (160 to 161 atoms): 1,837 to 2,767 s each on 16 vCPUs (AMD EPYC, Intel Xeon).", "LAK ground state, with core levels and field gradients, in VASP, 2 runs (160 to 161 atoms): 616 to 748 s each on 16 vCPUs (Intel Xeon)."]}